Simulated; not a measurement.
{"formula": "C12H24CaCl2N6O7", "space_group": "C2", "property": "refractive index and optical absorption", "method": {"name": "r²SCAN+rVV10 by independent particles, moved to HSE06's gap, without excitons, local fields, phonons or spin–orbit coupling", "program": "dft", "known_error": "In our tests on 54 crystals with direct gaps over 1.2 eV, it missed the refractive index measured below the gap by 3% on average, while Abbe numbers were about a quarter too high, and absorption near the edge was often only half the measured."}, "notes": ["Local fields would lower the index and the absorption most for light polarised perpendicular to its chains.", "Coordinates of k are in the reciprocal axes of the conventional cell.", "The remaining notes are on the crystal's structure and ground state.", "The gap in r²SCAN+rVV10 is typically 20 to 30% too narrow, by our tests."], "values": {"refractive_index_at_long_wavelengths": 1.64, "electronic_permittivity": 2.68, "refractive_index_at_589_nm": 1.66, "refractive_index_at_589_nm_by_polarisation": {"at 55° from c": 1.57, "along b": 1.68, "at 29° from a": 1.71}, "birefringence_at_long_wavelengths": 0.126, "birefringence_at_589_nm": 0.135, "abbe_number": 44, "onset_of_direct_absorption_at_1_per_μm_eV": 5.85, "onset_above_band_gap_eV": 0.05, "onset_of_direct_absorption_at_10_per_μm_eV": 5.85, "direct_absorption_at_589_nm_per_μm": 0, "efficiency_of_an_ideal_solar_cell_0.5_μm_thick_by_direct_absorption_percent": 0.0}, "structure": {"cell": {"a": 20.561, "b": 5.013, "c": 10.651, "beta": 115.81}, "sites": [["Ca", "2a", 0, 0.0121, 0], ["C", "4c", 0.0766, 0.517, 0.9199], ["C", "4c", 0.1001, 0.3854, 0.8168], ["C", "4c", 0.1806, 0.3201, 0.8939], ["C", "4c", 0.2122, 0.1959, 0.8061], ["C", "4c", 0.2255, 0.9084, 0.6684], ["C", "4c", 0.2278, 0.7715, 0.21], ["O", "2b", 0, 0.9851, 0.5], ["O", "4c", 0.064, 0.763, 0.9063], ["O", "4c", 0.0743, 0.3689, 0.0126], ["O", "4c", 0.0872, 0.9511, 0.2351], ["N", "4c", 0.0858, 0.5665, 0.6979], ["N", "4c", 0.1836, 0.9678, 0.7298], ["N", "4c", 0.2205, 0.5866, 0.2977], ["H", "4c", 0.0324, 0.1024, 0.4816], ["H", "4c", 0.0339, 0.6364, 0.6564], ["H", "4c", 0.0692, 0.2021, 0.7764], ["H", "4c", 0.0779, 0.8033, 0.2846], ["H", "4c", 0.0941, 0.1069, 0.2951], ["H", "4c", 0.0928, 0.4735, 0.6183], ["H", "4c", 0.1208, 0.7352, 0.7238], ["H", "4c", 0.1793, 0.5769, 0.3261], ["H", "4c", 0.1856, 0.1873, 0.9791], ["H", "4c", 0.1898, 0.9322, 0.1671], ["H", "4c", 0.2101, 0.5024, 0.9412], ["H", "4c", 0.2182, 0.7405, 0.6002], ["Cl", "4c", 0.0919, 0.4408, 0.4113]], "relaxed_in": "r²SCAN+rVV10", "starting_structure": "a measured one from the Crystallography Open Database"}, "ground_state": {"method": "r²SCAN+rVV10", "program": "dft", "energy_above_hull_meV_per_atom": 126, "magnetic_order": "none"}, "notes_on_the_results": {"notes": ["Every transition is moved up by 0.92 eV, which makes the least direct gap 5.85 eV, as in HSE06. The band gap in HSE06 is 5.80 eV, and without phonons nothing is absorbed between the two.", "The transition across r²SCAN+rVV10's least direct gap, at a point near k = (0.1, 0.53, −0.01), is allowed: its Kane energy 2|p|²/m is 1.41 eV, as a mean over polarisations. Several states lie at each end, and the Kane energy is summed over those at one end.", "The polarisations' onsets lie close together: their spread, from where one reaches 1 per μm to where all do, is 0.05 eV.", "Up to 13 eV, the mean ε₂, smoothed, has 5 peaks, of which the lowest in energy and the most prominent are 1.7 at 6.3 eV, 2.4 at 7.8 eV, 1.7 at 8.7 eV and 2.9 at 11.4 eV.", "The onsets share the error of HSE06's gap. In our tests on crystals other than halides to which it gave 4 to 6 eV, HSE06 missed 14 measured band gaps by 0.4 eV on average, nearly always too narrow, and 28 edges of absorption by as much, either way."]}, "run_times": {"this_property": ["HSE06 single point with band energies (52 atoms, 15 k-points, bands at 8 k-points): 2.0 min on 16 vCPUs (AMD EPYC).", "r²SCAN+rVV10 single point with independent-particle optics, 2 runs (52 atoms, 48 k-points): 52 s (1 k-point for the optics, 88 empty bands) and 10 min (127 empty bands) on 16 vCPUs (AMD EPYC).", "Together these used 3.5 vCPU-hours."]}}